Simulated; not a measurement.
{"formula": "Au2CuSn", "space_group": "R3m", "property": "relaxed structure and formation energy", "method": {"name": "r²SCAN", "program": "dft", "known_error": "On alloys and other crystals with few anions or none in our tests, it missed measured formation enthalpies by 0.05 eV per atom and volumes by 1.5% on average. Its competing phases and elements may have used any of our builds. Put on one zero, their energies agreed within 0.13 meV per atom in nine of ten, but about one magnetic run in fifty ended in another state."}, "notes": ["A learned potential took the relaxation's first steps, and DFT finished it. No distortion of lower symmetry was looked for, except any that an order of spins or orbitals brings, so the crystal may be unstable against one.", "The values with spin–orbit coupling rest on a further run, with no atom moved. All the others leave it out.", "The hull is built from a list of measured and predicted phases of these elements, in the same method. Most of those were relaxed by a learned potential and then loosely by DFT, which in a few left the potential's cell as it was.", "In our tests the cohesive energies of 22 transition metals missed by 0.4 eV per atom on average, and a compound carries its elements' errors in proportion.", "The states at the Fermi level are averaged over about 0.1 eV.", "A label such as Au1 counts that element's sites, in the structure's order.", "The formation energy is relative to fcc Au, fcc Cu and grey Sn.", "Our list of phases has no other structure of this formula, so none was compared.", "r²SCAN puts grey tin, the reference for Sn, about 0.1 eV per atom too far below white tin, the metal (against the real difference in Mehl et al., arXiv:2010.07168). So a metal's formation energy can be about 0.1 eV too high for each Sn atom, as our fit to measured intermetallics also finds, with a wide scatter. That changes its energy above the hull only where elemental Sn is a competing phase."], "values": {"formation_energy_eV_per_atom": 0.003, "energy_above_hull_meV_per_atom": 95, "cohesive_energy_eV_per_atom": 3.5, "band_gap_eV": 0.0, "states_at_fermi_level_per_eV_per_atom": 0.32, "unenhanced_sommerfeld_coefficient_mJ_per_K2_per_mol_of_atoms": 0.75, "density_g_per_cm3": 12.64, "volume_Å3_per_atom": 18.92, "magnetic_order": "none", "formation_energy_with_spin_orbit_eV_per_atom": 0.0, "band_gap_with_spin_orbit_eV": 0.0, "states_at_fermi_level_with_spin_orbit_per_eV_per_atom": 0.32, "dimensions_of_bonding": 3, "is_polar": true, "nearest_neighbours_Å": {"Au–Cu": 2.62, "Cu–Sn": 2.62}, "neighbours": {"Au1": "3 Cu at 2.68 Å, 4 Au (1 at 2.91 and 3 at 3.04 Å) and 4 Sn (1 at 2.96 and 3 at 3.01 Å)", "Au2": "3 Cu at 2.62 Å, 3 Sn at 2.80 Å and 4 Au (1 at 2.91 and 3 at 3.04 Å)", "Cu": "6 Au (3 at 2.62 and 3 at 2.68 Å) and 4 Sn (1 at 2.62 and 3 at 3.21 Å)", "Sn": "4 Cu (1 at 2.62 and 3 at 3.21 Å) and 7 Au (3 at 2.80, 1 at 2.96 and 3 at 3.01 Å)"}, "lowest_mixture_of_other_formulas": [{"formula": "CuAu", "space_group": "P4/mmm", "share_of_atoms": 0.5, "formation_energy_eV_per_atom": -0.055, "structure_is_from": "the Materials Project"}, {"formula": "AuSn", "space_group": "P6_3/mmc", "share_of_atoms": 0.5, "formation_energy_eV_per_atom": -0.13, "structure_is_from": "the Materials Project"}], "energy_above_that_mixture_meV_per_atom": 95}, "structure": {"cell": {"a": 4.346, "c": 13.878}, "sites": [["Au", "3a", 0, 0, 0], ["Au", "3a", 0, 0, 0.2098], ["Cu", "3a", 0, 0, 0.598], ["Sn", "3a", 0, 0, 0.787]], "relaxed_in": "r²SCAN", "before_relaxation": {"source": "a calculated one from the Alexandria database", "space_group": "R3m", "cell": {"a": 4.383, "c": 14.168}, "sites": [["Au", "3a", 0, 0, 0], ["Au", "3a", 0, 0, 0.2103], ["Cu", "3a", 0, 0, 0.5959], ["Sn", "3a", 0, 0, 0.7845]]}}, "notes_on_the_results": {"notes": ["No lower state came from starting with parallel spins."]}, "run_times": {"relaxation_and_ground_state": ["The learned potential PET-MAD, first guess at the structure, which DFT may not use (4 atoms): 10 s on 4 vCPUs (Intel Xeon).", "r²SCAN single point, 4 runs (4 atoms): from 7 s (448 k-points, light settings) to 14 s (448 k-points, spin-polarised, light settings) on 4 vCPUs (Intel Xeon), summing to 41 s.", "r²SCAN relaxation (4 atoms, 675 k-points, 7 steps): 20 s on 4 vCPUs (Intel Xeon).", "r²SCAN relaxation (4 atoms, 2,700 k-points, 6 steps): 22 s on 16 vCPUs (Intel Xeon).", "r²SCAN single point with band energies (4 atoms, 675 k-points, bands at 292 k-points): 27 s on 4 vCPUs (Intel Xeon).", "r²SCAN single point with density of states (4 atoms, 1,960 k-points): 32 s on 4 vCPUs (Intel Xeon).", "r²SCAN+SOC single point with density of states (4 atoms, 1,960 k-points): 49 s on 16 vCPUs (Intel Xeon).", "Together these used 28 vCPU-minutes."]}}